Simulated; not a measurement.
{"formula": "GaAl3N4", "space_group": "Cm", "property": "piezoelectric response", "method": {"name": "r²SCAN, from the Berry phases and stresses of strained cells, the Born charges and the vibrations at Γ, at 0 K", "program": "dft", "known_error": "In our tests of r²SCAN on three crystals like wurtzite, d₃₃ was 2 to 20% from the measured one, and a soft crystal's coefficients, or those whose electrons' and atoms' parts largely cancel, can be much further off."}, "notes": ["The coefficients are the independent ones of one domain, in Voigt's notation, with x along a and y in the plane of a and b. e is for a held strain, and d for a free crystal.", "The remaining notes are on the crystal's structure and ground state.", "The gap in r²SCAN is typically 20 to 30% too narrow, by our tests."], "values": {"largest_longitudinal_e_C_per_m2": 1.24, "largest_longitudinal_d_pC_per_N": 4.1, "largest_shear_d_pC_per_N": 5.2, "size_of_hydrostatic_d_pC_per_N": 0.5, "largest_longitudinal_g_mV_m_per_N": 45.0, "largest_thickness_coupling_k2_percent": 4.5, "largest_shear_thickness_coupling_k2_percent": 4.5, "largest_clamped_film_e31f_C_per_m2": 0.87, "largest_harvesting_figure_GPa": 8.7, "e_C_per_m2": {"e11": 0.62, "e12": -0.47, "e13": 0.0, "e15": 0.74, "e24": -0.17, "e26": -0.27, "e31": 0.64, "e32": -0.29, "e33": -0.28, "e35": 0.19}, "d_pC_per_N": {"d11": 1.9, "d12": -1.5, "d13": 0.1, "d15": 5.0, "d24": -1.5, "d26": -2.4, "d31": 2.4, "d32": -1.0, "d33": -1.2, "d35": 0.9}, "elastic_constants_GPa": {"C11": 373, "C12": 111, "C13": 125, "C22": 397, "C23": 128, "C33": 374, "C44": 124, "C55": 136, "C66": 119, "C15": 16.5, "C25": -15.4, "C35": -14.3, "C46": -6.6}}, "structure": {"cell": {"a": 11.437, "b": 3.125, "c": 5.41, "beta": 118.23}, "sites": [["Ga", "2a", 0, 0, 0], ["Al", "2a", 0.2479, 0, 0.5825], ["Al", "2a", 0.4992, 0, 0.4999], ["Al", "2a", 0.7503, 0, 0.0836], ["N", "2a", 0.1937, 0, 0.1936], ["N", "2a", 0.4357, 0, 0.7633], ["N", "2a", 0.6886, 0, 0.6899], ["N", "2a", 0.9389, 0, 0.2791]], "relaxed_in": "r²SCAN", "starting_structure": "an ordered model of a disordered alloy, made by putting other elements into a structure from the Materials Project or the Crystallography Open Database and relaxing it with the learned potential PET-OMat"}, "ground_state": {"method": "r²SCAN", "program": "dft", "energy_above_hull_meV_per_atom": 5, "magnetic_order": "none"}, "notes_on_the_results": {"notes": ["The longitudinal e is largest in size along (x, y, z) = (0.88, 0.00, 0.47), at +1.24 C/m². Of that, −0.54 comes from the electrons with the atoms held, and +1.78 from the atoms' shifts, to which the vibration at 606 cm⁻¹ (62% N and 37% Al, by kinetic energy) gives +1.26.", "A plate's most nearly longitudinal thickness vibration has a coupling k² of up to 4.5%, with the plate's normal along (x, y, z) = (0.88, 0.00, 0.47). Along it, the static permittivity with the cell held is 9.4, and the stiffness against stretching is 397 GPa. A shear thickness vibration's k² is up to 4.5%, with the normal along (x, y, z) = (0.60, 0.51, 0.61). Its motion is along (x, y, z) = (−0.62, 0.78, 0.08), with an e of 0.73 C/m² in size and a stiffness at zero field of 142 GPa. The static permittivity along that normal is 9.0.", "In a film that its substrate holds in the plane, the transverse coefficient e₃₁,f, which is the charge on its faces for a stretch in the plane, is up to 0.87 C/m² in size, with the film's normal along (x, y, z) = (0.87, 0.00, 0.48). With that normal, e₃₁,f is −0.87 C/m² for a stretch along (x, y, z) = (0.00, 1.00, 0.00), against −0.85 for one across that. Of the −0.87, +0.45 comes from the electrons with the atoms held, and −1.32 from the atoms' shifts, to which the vibration at 606 cm⁻¹ (62% N and 37% Al, by kinetic energy) gives −1.10. The harvesting figure e₃₁,f²/ε is up to 8.7 GPa, with the normal along (x, y, z) = (0.87, 0.00, 0.48), where the film's relative permittivity is 9.8.", "In size, the largest longitudinal d is 4.1 pC/N, along (x, y, z) = (0.88, 0.00, 0.47). The largest voltage coefficient g of a plate with electrodes on its faces, which is d over the free crystal's permittivity, both along its normal, is 45.0 mV m/N, along (x, y, z) = (0.88, 0.00, 0.47). The largest shear coefficient of any cut is 5.2 pC/N in size, with the field along (x, y, z) = (0.63, 0.48, 0.61), and the shear in a plane that contains the field. The hydrostatic coefficient, which is the polarisation that an equal pressure on all sides gives, is 0.5 pC/N in size."]}, "run_times": {"this_property": ["r²SCAN DFPT Γ-point phonons, permittivity and Born charges with their ground state (8 atoms, 120 k-points, further k-points of its own for the field's response): 43 s on 4 vCPUs (Intel Xeon Platinum 8488C).", "r²SCAN single point with Berry-phase polarisation, 9 runs (8 atoms, 320 k-points): 13 to 21 s each on 4 vCPUs (AMD EPYC), summing to 2.5 min.", "Together these used 13 vCPU-minutes."]}}